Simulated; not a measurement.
{"formula": "Ca5Si3", "space_group": "I4/mcm", "property": "electric field gradients and quadrupole couplings", "method": {"name": "r²SCAN", "program": "dft", "known_error": "In our tests on 74 crystals, 83 quadrupole couplings of various elements lay typically 10% from the measured ones, and within 25% four times in five, though small ones can be far off."}, "notes": ["The gradients are for atoms at rest. Vzz is the tensor's principal value of largest size. A coupling is the size of eQVzz/h, for the isotope's tabulated quadrupole moment Q (Stone, IAEA, INDC(NDS)-0833, 2021). A site's number counts its element's sites in the structure's order."], "caution": "Some of these results are doubtful; see the notes after them.", "values": {"sites": {"Ca1": {"Vzz_1e21_V_per_m2": 4.61, "asymmetry": 0.0, "Vzz_axis": "along c", "isotope": "43Ca", "quadrupole_coupling_size_MHz": 4.55, "highest_NQR_line_MHz": 0.975}, "Ca2": {"Vzz_1e21_V_per_m2": 1.81, "asymmetry": 0.23, "Vzz_axis": "towards a neighbouring Si", "isotope": "43Ca", "quadrupole_coupling_size_MHz": 1.79, "highest_NQR_line_MHz": 0.381}, "Si1": {"Vzz_1e21_V_per_m2": -0.51, "asymmetry": 0.0}, "Si2": {"Vzz_1e21_V_per_m2": 3.03, "asymmetry": 0.42}}}, "structure": {"cell": {"a": 7.645, "c": 14.754}, "sites": [["Ca", "4c", 0, 0, 0], ["Ca", "16l", 0.181, 0.681, 0.1391], ["Si", "4a", 0, 0, 0.25], ["Si", "8h", 0.3879, 0.8879, 0]], "relaxed_in": "r²SCAN", "starting_structure": "a guess, made by putting other elements into another crystal's structure, and relaxing or resizing it with learned potentials"}, "ground_state": {"method": "r²SCAN", "program": "dft", "energy_above_hull_meV_per_atom": 0, "magnetic_order": "none"}, "notes_on_the_results": {"notes": ["At Si1 and Si2, a coarser mesh of k-points may change the gradient by up to a quarter, or by 0.04 × 10²¹ V/m² where it is small.", "The remaining notes are on the crystal's structure and ground state.", "The crystal's relaxation began in space group P4/ncc with 32 atoms in the primitive cell, and ended within 0.03 Å of the higher symmetry of space group I4/mcm."]}, "run_times": {"this_property": ["r²SCAN single point with electric field gradients (16 atoms, 432 k-points): 17 s on 16 vCPUs (Intel Xeon).", "r²SCAN single point with electric field gradients (16 atoms, 200 k-points): 28 s on 4 vCPUs (Intel Xeon).", "Together these used 6.4 vCPU-minutes."]}}